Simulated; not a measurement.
{"formula": "Ag8Se2S", "space_group": "Cm", "property": "band gap", "method": {"name": "HSE06, without phonons or spin–orbit coupling, but for the values that name the coupling", "program": "dft", "known_error": "In our tests on 80 compounds of Cu or Ag, HSE06 missed the measured gap by 0.35 eV on average, and was usually too narrow."}, "notes": ["HSE06's band edges were sought on its k-mesh, at points where the ground state's bands lie at or near their edges, and where its own levels pointed to a narrower gap. So a place that symmetry doesn't fix is usually taken from those bands, and is only rough.", "Coordinates of k are in the reciprocal axes of the conventional cell."], "structure": {"cell": {"a": 6.673, "b": 13.489, "c": 5.463, "beta": 118.77}, "sites": [["Ag", "2a", 0, 0, 0], ["Ag", "2a", 0.1981, 0, 0.5799], ["Ag", "4b", 0.0094, 0.328, 0.8494], ["Ag", "4b", 0.0265, 0.1879, 0.2703], ["Ag", "4b", 0.4213, 0.1029, 0.3026], ["Se", "4b", 0.3682, 0.3421, 0.6406], ["S", "2a", 0.5981, 0, 0.0327]], "relaxed_in": "r²SCAN", "starting_structure": "a calculated one from the Alexandria database"}, "values": {"band_gap_eV": 0.48, "gap_type": "indirect", "valence_top_at": "zone-boundary point k = (0.5, 0.5, 0)", "conduction_bottom_at": "near k = (0.34, 0, −0.23)", "least_direct_gap_eV": 0.67, "least_direct_gap_at": "near k = (0.4, 0, −0.24)", "band_gap_with_spin_orbit_eV": 0.45}, "ground_state": {"method": "r²SCAN", "program": "dft", "energy_above_hull_meV_per_atom": 83, "band_gap_eV": 0.25, "magnetic_order": "none"}, "notes_on_the_results": {"notes": ["The gap with spin–orbit coupling is HSE06's, less the 0.03 eV that the coupling takes from the gap in r²SCAN on this structure."]}, "run_times": {"this_property": ["HSE06 single point with band energies, 3 runs (11 atoms, 75 k-points): from 65 s (bands at 15 k-points) to 2.0 min (bands at 14 k-points) on 16 vCPUs, summing to 4.5 min.", "HSE06 single point (11 atoms, 75 k-points): 68 s on 16 vCPUs (Intel Xeon).", "r²SCAN+SOC single point with band energies (11 atoms, 75 k-points, with a search for the band edges over many further k-points): 36 s on 16 vCPUs (AMD EPYC).", "Together these used 1.7 vCPU-hours.", "Of these, the runs added for a study of the band edges with spin–orbit coupling (methods run: r²SCAN+SOC) used 9.6 vCPU-minutes.", "A calculation may also rest on runs that weren't added for it."]}}